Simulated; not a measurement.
{"material": "amorphous SiO₂/largely crystalline HfO₂ with an oxide layer of 50% Be and 50% Ge", "family": "dipole layers between amorphous silica and largely crystalline hafnia", "design": {"dopant": "Be", "codopant": "Ge", "share": 50}, "added_cations_1e14_per_cm2": {"Be": 3.63, "Ge": 3.63}, "method": "Learned potentials made this structure. NEP89 quenched the two films, and PET-MAD relaxed them, and then, with every mass set to 25 u, melted the middle of the stack at 5000 K, held it at 3200 K for 4.5 ps, cooled it to 1400 K in 9 ps and then to 100 K, and relaxed it. r²SCAN at 500 eV (PAW, Γ point, dipole correction) then relaxed it for up to 12 steps, towards 0.12 eV/Å. Atoms tagged 0 stayed where the potentials put them, and those tagged 2 moved as one body. The undoped stacks' and crystalline oxides' values were calculated beforehand in the DFT code, with the same PAW files. A threshold shift is the vacuum step of a blank, which is the same stack with a layer of HfO₂, less this stack's.", "check_against_measurements": "This method missed its check: for six elements, differences between mean shifts were 0.32 V off, where 0.25 was allowed and predicting no change gives 0.44. That supports a large change's direction, and not its size. The other quantities are unchecked. No measured shift was compared for Be. No measured shift was compared for Ge.", "limits": "There is no silicon channel, gate metal or fixed charge, and the layer was put at the interface by hand. The potentials have no explicit long-range electrostatics. PET-MAD's energies favour large dipoles more than r²SCAN's do, so it probably exaggerates differences between layers. The slab's free faces can set its gap. The melt's height is fixed by an assumed volume for each oxide, which the added thickness mostly repeats.", "note": "This is one small glass. Its step scatters from glass to glass by 0.6 to 1.2 V, depending on the layer, so only the mean of many is a prediction. A state's shares are as the DFT code divides it among the atoms, and another division would give other shares.", "zero_of_the_shifts": "The blank only adds HfO₂ to HfO₂, which should shift nothing, yet its vacuum step lies 0.26 ± 0.05 V from that of the stack with no layer, for an unknown cause. So the zero of these shifts is unsure by about that much, and those from the blank were mostly more negative than the measured ones.", "threshold_shift_of_all_cells_V": {"mean": 0.158, "standard_error": 0.072, "cells": 126, "mean_from_the_stack_with_no_layer": 0.423}, "r2SCAN": {"vacuum_step_hafnia_less_silica_eV": -0.902, "slab_gap_eV": 4.071, "highest_filled_state_shares": {"O": 0.95, "Si": 0.0, "Hf": 0.05, "Ge": 0.0, "Be": 0.0}, "lowest_empty_state_shares": {"O": 0.46, "Si": 0.01, "Hf": 0.48, "Ge": 0.04, "Be": 0.01}, "threshold_shift_V": -0.481, "largest_force_left_eV_per_angstrom": 0.056, "dopants": {"Be": {"effective_coordination_number": 3.38, "oxygen_bond_angstrom": 1.584, "share_of_its_oxygens_on_Si": 0.42, "share_of_its_oxygens_on_Hf": 0.67}, "Ge": {"effective_coordination_number": 3.96, "oxygen_bond_angstrom": 1.743, "share_of_its_oxygens_on_Si": 0.62, "share_of_its_oxygens_on_Hf": 0.25}}, "Si_O_Si_bridges": 38, "oxygens_on_one_Si": 20, "O_O_bonds": 0}, "structure_from_the_learned_potentials": {"cell_angstrom": [10.5, 10.5, 29.0], "elements": "O O O O O O O O Si O Si O O O Si O Si O O Si O Si O O Si Si Si O O O Si O O O Si O Si O O O Si O O O O O O O O Si Si Si Si O Si O O O O Si O O Si O Si O Si O O O Si Si Hf O O Hf Hf O O O O Hf O O O O O Hf O Hf O O O O Hf O O Hf O Hf O Hf O O O O O O Hf O O O O Hf Hf Hf O Hf O O Hf O O O Hf O Hf O O O Hf Hf O O Hf O Hf O O O Hf O Hf O O O Ge Be O O Ge Be Ge O Be O O O Be O O O Ge O", "tags": "00101010110110110010100000011110010101010110100010100010111100111010101121212222121221211112112121121212221122221211212211212212212211211112121111111111111111111111", "positions_angstrom": [[5.346, 7.885, 5.809], [6.791, 5.822, 6.21], [6.166, 0.79, 10.405], [0.037, 2.566, 7.025], [6.618, 8.712, 9.843], [3.437, 4.273, 8.444], [1.79, 4.977, 14.54], [1.665, 0.792, 6.057], [3.9, 8.866, 11.635], [5.23, 2.021, 12.542], [1.586, 2.216, 6.819], [7.125, 4.876, 10.058], [9.285, 3.254, 14.898], [2.336, 8.826, 7.555], [7.22, 10.28, 9.708], [1.638, 3.428, 10.137], [7.77, 0.373, 6.658], [4.191, 5.452, 6.185], [3.073, 3.327, 12.623], [1.474, 7.513, 8.032], [1.881, 0.518, 16.375], [8.383, 5.905, 6.479], [7.542, 0.557, 8.253], [5.347, 9.317, 8.005], [9.937, 8.491, 6.269], [5.214, 8.133, 9.12], [2.143, 9.734, 6.194], [9.855, 4.77, 10.114], [4.792, 8.192, 12.722], [4.041, 8.139, 10.182], [9.258, 7.065, 12.894], [5.153, 6.782, 8.205], [8.458, 3.424, 8.344], [9.675, 0.79, 15.928], [2.932, 2.97, 9.259], [3.927, 10.473, 11.502], [5.375, 6.476, 6.608], [0.114, 7.193, 12.021], [8.534, 5.994, 8.104], [2.278, 8.501, 11.907], [9.028, 3.075, 6.846], [0.886, 1.848, 14.242], [7.999, 3.987, 12.586], [8.937, 9.77, 6.359], [2.376, 5.894, 11.797], [9.098, 7.178, 5.732], [3.725, 9.862, 5.753], [1.899, 6.135, 7.252], [8.068, 6.705, 11.885], [8.52, 4.809, 9.215], [2.035, 0.879, 14.818], [2.922, 4.879, 7.013], [5.168, 9.394, 6.377], [10.449, 7.977, 7.724], [5.704, 9.41, 16.292], [0.84, 8.941, 5.49], [8.524, 10.248, 10.672], [8.957, 8.304, 13.808], [4.692, 3.706, 14.662], [9.79, 1.697, 14.615], [6.382, 10.398, 5.944], [2.355, 1.893, 8.205], [1.521, 7.153, 11.246], [4.068, 2.297, 10.161], [4.156, 2.624, 13.601], [8.192, 1.866, 6.15], [4.849, 1.279, 11.143], [2.261, 3.598, 6.221], [1.504, 7.246, 9.646], [8.988, 4.465, 5.995], [0.166, 3.52, 10.786], [8.456, 4.364, 14.086], [3.932, 2.503, 23.085], [4.115, 2.599, 18.909], [2.643, 4.256, 23.455], [2.205, 8.739, 16.023], [1.267, 4.254, 21.985], [0.145, 9.505, 21.688], [7.924, 5.998, 21.494], [7.919, 9.5, 21.494], [6.78, 5.91, 18.908], [3.929, 9.503, 23.086], [1.44, 9.106, 17.81], [5.398, 6.004, 21.687], [5.083, 7.753, 23.506], [7.454, 3.091, 18.007], [2.671, 9.503, 21.502], [7.163, 4.932, 17.117], [5.848, 0.464, 16.722], [0.408, 6.036, 15.738], [3.488, 1.426, 14.439], [7.889, 7.752, 23.446], [6.814, 0.646, 19.793], [5.265, 5.263, 17.036], [1.266, 7.756, 21.987], [9.092, 9.342, 17.536], [2.638, 0.753, 23.457], [2.721, 9.207, 19.387], [1.333, 7.658, 19.931], [3.935, 6.003, 23.083], [4.164, 8.989, 16.046], [6.518, 4.254, 21.98], [9.038, 4.677, 19.62], [10.329, 7.756, 23.51], [5.085, 4.253, 23.508], [2.641, 7.756, 23.458], [0.036, 2.412, 18.216], [1.333, 4.334, 19.867], [9.177, 9.503, 23.078], [2.674, 6.007, 21.502], [0.147, 2.505, 21.689], [5.393, 9.505, 21.69], [2.522, 3.774, 17.105], [9.179, 2.504, 23.078], [5.42, 1.223, 18.496], [0.135, 0.346, 17.765], [5.081, 0.754, 23.509], [2.155, 2.819, 18.823], [7.888, 0.756, 23.443], [10.328, 0.754, 23.507], [8.554, 8.357, 15.814], [4.282, 10.236, 18.887], [7.89, 4.256, 23.456], [9.054, 7.353, 19.542], [6.51, 0.755, 21.977], [7.921, 2.512, 21.495], [8.156, 9.301, 19.363], [0.15, 6.006, 21.694], [10.332, 4.252, 23.509], [1.654, 0.689, 19.424], [1.264, 0.754, 21.985], [9.179, 6.002, 23.081], [1.907, 9.845, 14.164], [8.434, 6.456, 16.413], [6.513, 7.755, 21.977], [0.213, 5.53, 17.543], [3.559, 5.075, 16.018], [6.536, 8.142, 19.971], [3.94, 7.499, 18.917], [2.673, 2.501, 21.503], [0.216, 6.056, 19.4], [5.395, 2.505, 21.689], [8.868, 2.635, 19.333], [9.325, 0.526, 19.392], [6.805, 9.06, 15.175], [0.368, 3.963, 12.337], [5.622, 7.318, 18.716], [1.419, 9.626, 12.702], [0.542, 10.385, 11.822], [2.352, 6.715, 16.258], [7.121, 5.254, 11.732], [8.128, 6.055, 19.864], [9.568, 0.723, 11.672], [0.234, 7.974, 15.601], [5.61, 4.966, 14.232], [5.663, 5.483, 12.625], [6.385, 8.425, 17.515], [9.467, 5.722, 13.974], [4.977, 6.827, 13.297], [8.998, 1.162, 13.291], [4.661, 6.196, 14.627], [7.103, 4.697, 14.938], [1.907, 4.562, 12.859], [9.803, 2.175, 10.706]]}, "structure_after_r2SCAN": {"cell_angstrom": [10.5, 10.5, 29.0], "elements": "O O O O O O O O Si O Si O O O Si O Si O O Si O Si O O Si Si Si O O O Si O O O Si O Si O O O Si O O O O O O O O Si Si Si Si O Si O O O O Si O O Si O Si O Si O O O Si Si Hf O O Hf Hf O O O O Hf O O O O O Hf O Hf O O O O Hf O O Hf O Hf O Hf O O O O O O Hf O O O O Hf Hf Hf O Hf O O Hf O O O Hf O Hf O O O Hf Hf O O Hf O Hf O O O Hf O Hf O O O Ge Be O O Ge Be Ge O Be O O O Be O O O Ge O", "tags": "00101010110110110010100000011110010101010110100010100010111100111010101121212222121221211112112121121212221122221211212211212212212211211112121111111111111111111111", "positions_angstrom": [[5.346, 7.885, 5.809], [6.791, 5.822, 6.21], [6.165, 0.799, 10.39], [0.037, 2.566, 7.025], [6.629, 8.715, 9.832], [3.437, 4.273, 8.444], [1.84, 5.123, 14.547], [1.665, 0.792, 6.057], [3.919, 8.924, 11.64], [5.275, 2.123, 12.506], [1.586, 2.216, 6.819], [7.154, 4.929, 10.089], [9.361, 3.381, 14.887], [2.336, 8.826, 7.555], [7.227, 10.287, 9.716], [1.647, 3.44, 10.136], [7.77, 0.373, 6.658], [4.191, 5.452, 6.185], [3.133, 3.475, 12.607], [1.474, 7.513, 8.032], [1.936, 0.728, 16.328], [8.383, 5.905, 6.479], [7.542, 0.557, 8.253], [5.347, 9.317, 8.005], [9.937, 8.491, 6.269], [5.214, 8.133, 9.12], [2.143, 9.734, 6.194], [9.866, 4.79, 10.096], [4.82, 8.261, 12.724], [4.053, 8.181, 10.191], [9.292, 7.191, 12.916], [5.153, 6.782, 8.205], [8.458, 3.424, 8.344], [9.748, 0.952, 15.925], [2.932, 2.97, 9.259], [3.947, 10.531, 11.533], [5.375, 6.476, 6.608], [0.119, 7.297, 11.996], [8.534, 5.994, 8.104], [2.295, 8.581, 11.904], [9.028, 3.075, 6.846], [0.924, 1.959, 14.16], [8.057, 4.102, 12.616], [8.937, 9.77, 6.359], [2.384, 5.988, 11.807], [9.098, 7.178, 5.732], [3.725, 9.862, 5.753], [1.899, 6.135, 7.252], [8.075, 6.827, 11.933], [8.52, 4.809, 9.215], [2.088, 1.026, 14.763], [2.922, 4.879, 7.013], [5.168, 9.394, 6.377], [10.449, 7.977, 7.724], [5.817, 9.687, 16.276], [0.84, 8.941, 5.49], [8.524, 10.292, 10.69], [9.037, 8.437, 13.833], [4.771, 3.834, 14.638], [9.839, 1.827, 14.588], [6.382, 10.398, 5.944], [2.355, 1.893, 8.205], [1.531, 7.236, 11.247], [4.074, 2.309, 10.151], [4.224, 2.765, 13.567], [8.192, 1.866, 6.15], [4.875, 1.323, 11.146], [2.261, 3.598, 6.221], [1.519, 7.287, 9.644], [8.988, 4.465, 5.995], [0.186, 3.562, 10.802], [8.531, 4.504, 14.105], [4.107, 2.799, 23.121], [4.239, 2.85, 18.931], [2.818, 4.552, 23.491], [2.322, 8.935, 16.041], [1.442, 4.551, 22.022], [0.32, 9.802, 21.725], [8.099, 6.294, 21.531], [8.094, 9.796, 21.53], [6.899, 6.213, 18.904], [4.104, 9.799, 23.122], [1.617, 9.365, 17.83], [5.573, 6.3, 21.724], [5.258, 8.049, 23.542], [7.548, 3.314, 18.055], [2.846, 9.8, 21.539], [7.261, 5.144, 17.164], [5.931, 0.735, 16.733], [0.509, 6.261, 15.762], [3.54, 1.571, 14.393], [8.064, 8.048, 23.483], [7.013, 0.997, 19.814], [5.359, 5.317, 17.059], [1.441, 8.052, 22.023], [9.244, 9.568, 17.579], [2.813, 1.05, 23.493], [2.881, 9.51, 19.419], [1.486, 7.943, 19.963], [4.11, 6.299, 23.119], [4.282, 9.24, 16.033], [6.693, 4.551, 22.016], [9.144, 4.934, 19.623], [10.504, 8.052, 23.546], [5.26, 4.55, 23.544], [2.816, 8.052, 23.495], [0.142, 2.648, 18.238], [1.475, 4.615, 19.901], [9.352, 9.799, 23.114], [2.849, 6.303, 21.538], [0.322, 2.802, 21.725], [5.568, 9.802, 21.726], [2.599, 3.977, 17.129], [9.354, 2.801, 23.115], [5.585, 1.515, 18.515], [0.261, 0.59, 17.752], [5.256, 1.051, 23.546], [2.282, 3.068, 18.876], [8.062, 1.052, 23.479], [10.502, 1.05, 23.543], [8.653, 8.593, 15.848], [4.484, 10.509, 18.976], [8.065, 4.553, 23.492], [9.197, 7.613, 19.583], [6.685, 1.051, 22.014], [8.096, 2.808, 21.531], [8.363, 9.564, 19.423], [0.325, 6.302, 21.73], [10.507, 4.549, 23.545], [1.824, 0.963, 19.433], [1.439, 1.051, 22.021], [9.354, 6.298, 23.117], [1.985, 9.982, 14.142], [8.535, 6.686, 16.413], [6.688, 8.051, 22.013], [0.36, 5.819, 17.583], [3.664, 5.229, 16.027], [6.691, 8.467, 19.991], [4.084, 7.788, 18.929], [2.848, 2.797, 21.539], [0.37, 6.337, 19.443], [5.57, 2.802, 21.726], [8.98, 2.867, 19.378], [9.515, 0.764, 19.445], [6.944, 9.377, 15.17], [0.4, 4.049, 12.336], [5.773, 7.65, 18.748], [1.457, 9.72, 12.705], [0.54, 10.434, 11.828], [2.473, 6.909, 16.209], [7.172, 5.353, 11.756], [8.269, 6.319, 19.882], [9.569, 0.771, 11.691], [0.336, 8.198, 15.636], [5.708, 5.089, 14.267], [5.711, 5.572, 12.64], [6.504, 8.679, 17.477], [9.538, 5.855, 13.978], [5.055, 6.914, 13.311], [9.013, 1.258, 13.301], [4.802, 6.34, 14.672], [7.196, 4.857, 14.973], [1.926, 4.664, 12.878], [9.813, 2.224, 10.734]]}, "run_times": ["melt and quench of 2 cells with the learned potential PET-MAD, 64 runs (164 atoms): 3,076 to 6,267 s each on 4 vCPUs (AMD EPYC).", "r²SCAN relaxation, 128 runs (164 atoms): 103 to 547 s each on 16 vCPUs (AMD EPYC, Intel Xeon).", "HSE06 single point, 4 runs (164 atoms): 415 to 1,285 s each on 16 vCPUs (AMD EPYC, Intel Xeon)."]}